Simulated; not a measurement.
{"material": "amorphous SiO₂/largely crystalline HfO₂ with an oxide layer of 75% Ag and 25% Ti", "family": "dipole layers between amorphous silica and largely crystalline hafnia", "design": {"dopant": "Ag", "codopant": "Ti", "share": 25}, "added_cations_1e14_per_cm2": {"Ag": 5.44, "Ti": 1.81}, "method": "Learned potentials made this structure. NEP89 quenched the two films, and PET-MAD relaxed them, and then, with every mass set to 25 u, melted the middle of the stack at 5000 K, held it at 3200 K for 4.5 ps, cooled it to 1400 K in 9 ps and then to 100 K, and relaxed it. r²SCAN at 500 eV (PAW, Γ point, dipole correction) then relaxed it for up to 12 steps, towards 0.12 eV/Å. Atoms tagged 0 stayed where the potentials put them, and those tagged 2 moved as one body. The undoped stacks' and crystalline oxides' values were calculated beforehand in the DFT code, with the same PAW files. A threshold shift is the vacuum step of a blank, which is the same stack with a layer of HfO₂, less this stack's.", "check_against_measurements": "This method missed its check: for six elements, differences between mean shifts were 0.32 V off, where 0.25 was allowed and predicting no change gives 0.44. That supports a large change's direction, and not its size. The other quantities are unchecked. No measured shift was compared for Ag. Measured with Ti alone, in other stacks: about +0.25 V for 1 nm of its oxide (Maeng et al., Applied Physics Letters 96, 082905, 2010).", "limits": "There is no silicon channel, gate metal or fixed charge, and the layer was put at the interface by hand. The potentials have no explicit long-range electrostatics. PET-MAD's energies favour large dipoles more than r²SCAN's do, so it probably exaggerates differences between layers. The slab's free faces can set its gap. The melt's height is fixed by an assumed volume for each oxide, which the added thickness mostly repeats.", "note": "This is one small glass. Its step scatters from glass to glass by 0.6 to 1.2 V, depending on the layer, so only the mean of many is a prediction. A state's shares are as the DFT code divides it among the atoms, and another division would give other shares.", "zero_of_the_shifts": "The blank only adds HfO₂ to HfO₂, which should shift nothing, yet its vacuum step lies 0.26 ± 0.05 V from that of the stack with no layer, for an unknown cause. So the zero of these shifts is unsure by about that much, and those from the blank were mostly more negative than the measured ones.", "threshold_shift_of_all_cells_V": {"mean": -0.882, "standard_error": 0.079, "cells": 122, "mean_from_the_stack_with_no_layer": -0.603}, "r2SCAN": {"vacuum_step_hafnia_less_silica_eV": -1.335, "slab_gap_eV": 2.637, "highest_filled_state_shares": {"O": 0.41, "Si": 0.01, "Hf": 0.01, "Ag": 0.54, "Ti": 0.04}, "lowest_empty_state_shares": {"O": 0.45, "Si": 0.06, "Hf": 0.02, "Ag": 0.45, "Ti": 0.03}, "threshold_shift_V": -0.292, "largest_force_left_eV_per_angstrom": 0.896, "dopants": {"Ag": {"effective_coordination_number": 3.66, "oxygen_bond_angstrom": 2.359, "share_of_its_oxygens_on_Si": 0.6, "share_of_its_oxygens_on_Hf": 0.5}, "Ti": {"effective_coordination_number": 4.22, "oxygen_bond_angstrom": 1.85, "share_of_its_oxygens_on_Si": 0.22, "share_of_its_oxygens_on_Hf": 0.78}}, "Si_O_Si_bridges": 45, "oxygens_on_one_Si": 7, "O_O_bonds": 0}, "structure_from_the_learned_potentials": {"cell_angstrom": [10.5, 10.5, 28.0], "elements": "O O O Si O Si Si Si O O O O O O Si O Si Si O O O O O O Si O Si O O Si Si Si O Si O O O Si Si O O O O O O O O Si O O O Si O Si O O O O O O Si O Si O Si O Si O Si O Si O O O O O O O Hf O O O O O O Hf Hf Hf O Hf O Hf O O Hf O O O O O O O O O O Hf O O Hf O O O O Hf O Hf Hf O O O O Hf O Hf O O Hf O O O Hf Hf O O Hf Hf Hf Hf O Hf Hf O O Hf Ag O O Ag Ag O Ag Ag Ti O Ti O O Ag O", "tags": "101000111111111001111000110001010101111100111011101011100000001001110000112112112122122211111222121211211222112211112222212112211111212222212221111111111111111", "positions_angstrom": [[7.071, 9.61, 11.94], [4.009, 0.845, 5.643], [2.782, 10.472, 12.918], [4.506, 9.771, 5.758], [3.148, 3.468, 6.11], [2.521, 4.906, 6.707], [3.726, 4.856, 9.608], [9.054, 3.001, 9.144], [8.634, 9.259, 9.698], [1.097, 5.399, 13.078], [0.796, 1.004, 11.643], [4.088, 6.868, 15.18], [2.853, 5.487, 10.898], [8.521, 7.507, 12.221], [6.98, 2.376, 10.966], [4.399, 2.02, 8.003], [7.486, 9.611, 5.95], [4.138, 1.917, 9.628], [3.34, 10.101, 18.278], [3.198, 0.824, 10.329], [5.989, 7.224, 11.599], [7.993, 0.663, 5.808], [10.472, 0.589, 6.193], [8.596, 8.468, 5.535], [7.471, 10.078, 10.448], [7.781, 6.417, 9.922], [9.773, 7.464, 6.091], [3.448, 8.718, 5.047], [9.188, 4.302, 8.22], [2.159, 0.101, 11.414], [3.411, 1.947, 6.706], [9.06, 6.706, 10.914], [0.634, 7.739, 5.202], [0.526, 2.557, 11.549], [2.069, 1.305, 7.364], [6.851, 8.287, 14.143], [3.629, 4.907, 13.37], [7.068, 8.133, 12.565], [2.384, 4.765, 12.338], [7.721, 3.407, 9.969], [2.666, 6.396, 5.999], [0.243, 10.16, 8.588], [10.252, 7.467, 10.117], [3.43, 3.333, 9.88], [1.959, 3.271, 11.918], [9.349, 5.873, 6.018], [6.055, 9.871, 9.644], [3.964, 5.281, 14.971], [1.627, 9.294, 10.727], [8.902, 1.745, 8.086], [5.533, 1.971, 10.408], [9.834, 4.478, 6.732], [5.257, 5.287, 9.966], [10.042, 4.81, 13.033], [10.363, 2.875, 10.105], [1.863, 9.152, 6.887], [10.144, 7.732, 7.668], [6.03, 9.548, 5.177], [9.42, 3.087, 5.927], [0.948, 4.583, 6.881], [9.185, 1.55, 6.486], [3.348, 5.159, 8.064], [6.188, 6.622, 10.033], [7.209, 9.273, 7.512], [2.166, 7.961, 5.773], [6.919, 2.905, 12.47], [10.041, 8.716, 9.027], [9.55, 5.317, 11.558], [1.078, 0.036, 7.248], [4.611, 9.432, 7.356], [5.838, 8.989, 8.31], [5.655, 7.423, 8.699], [3.598, 1.502, 15.305], [5.299, 4.404, 15.357], [1.592, 4.194, 22.901], [0.913, 0.672, 15.453], [8.238, 5.883, 17.284], [4.031, 0.685, 22.951], [9.844, 0.811, 16.902], [5.958, 0.388, 15.367], [1.627, 2.448, 20.944], [5.807, 2.398, 17.241], [1.591, 0.694, 22.897], [6.844, 7.689, 22.902], [0.767, 0.758, 19.2], [5.468, 4.188, 21.428], [0.22, 4.191, 21.425], [8.137, 5.937, 22.525], [0.392, 4.207, 19.305], [7.18, 2.247, 18.704], [3.401, 9.438, 15.816], [1.665, 5.944, 18.818], [5.666, 4.169, 19.239], [4.034, 4.187, 22.952], [5.468, 0.686, 21.428], [9.281, 0.69, 22.953], [0.126, 9.364, 17.403], [1.629, 9.439, 20.943], [8.344, 0.496, 18.481], [9.284, 4.189, 22.951], [10.092, 3.156, 12.766], [0.453, 7.657, 19.338], [9.6, 2.442, 21.135], [8.246, 7.649, 19.224], [2.926, 4.417, 18.813], [8.135, 9.437, 22.527], [9.605, 9.442, 21.138], [4.352, 2.437, 21.138], [7.01, 9.346, 18.802], [5.244, 6.012, 17.475], [6.878, 5.94, 20.942], [9.603, 5.94, 21.132], [2.721, 7.519, 18.142], [4.503, 3.984, 17.496], [5.702, 7.727, 19.304], [9.508, 4.227, 17.677], [8.134, 2.439, 22.528], [4.353, 9.436, 21.135], [6.88, 9.434, 20.944], [6.843, 4.191, 22.898], [1.593, 7.688, 22.895], [4.549, 0.646, 16.994], [1.629, 5.936, 20.939], [9.508, 7.577, 17.716], [0.286, 5.934, 17.352], [4.354, 5.937, 21.135], [0.217, 0.693, 21.428], [5.843, 0.619, 19.214], [8.521, 2.573, 17.026], [3.389, 2.195, 17.831], [1.631, 9.407, 18.798], [1.75, 2.585, 18.833], [9.285, 7.687, 22.948], [8.168, 4.088, 19.106], [0.22, 7.688, 21.423], [5.472, 7.686, 21.428], [2.884, 5.936, 22.524], [2.883, 2.438, 22.526], [4.033, 7.686, 22.952], [6.827, 5.952, 18.827], [2.885, 9.436, 22.526], [6.877, 2.437, 20.945], [6.84, 0.688, 22.898], [4.284, 7.821, 16.949], [1.59, 3.008, 15.212], [0.471, 2.647, 17.279], [8.047, 8.729, 16.931], [7.334, 4.888, 15.034], [8.434, 2.084, 14.153], [2.958, 4.636, 16.072], [2.42, 7.508, 10.92], [6.084, 4.963, 12.568], [2.533, 0.151, 14.759], [5.717, 9.273, 17.14], [7.164, 9.607, 15.49], [7.95, 1.082, 10.722], [8.642, 0.234, 15.383], [5.596, 2.242, 14.2], [9.297, 5.09, 14.388]]}, "structure_after_r2SCAN": {"cell_angstrom": [10.5, 10.5, 28.0], "elements": "O O O Si O Si Si Si O O O O O O Si O Si Si O O O O O O Si O Si O O Si Si Si O Si O O O Si Si O O O O O O O O Si O O O Si O Si O O O O O O Si O Si O Si O Si O Si O Si O O O O O O O Hf O O O O O O Hf Hf Hf O Hf O Hf O O Hf O O O O O O O O O O Hf O O Hf O O O O Hf O Hf Hf O O O O Hf O Hf O O Hf O O O Hf Hf O O Hf Hf Hf Hf O Hf Hf O O Hf Ag O O Ag Ag O Ag Ag Ti O Ti O O Ag O", "tags": "101000111111111001111000110001010101111100111011101011100000001001110000112112112122122211111222121211211222112211112222212112211111212222212221111111111111111", "positions_angstrom": [[7.177, 9.423, 11.98], [4.009, 0.845, 5.643], [2.469, 9.566, 12.271], [4.506, 9.771, 5.758], [3.148, 3.468, 6.11], [2.521, 4.906, 6.707], [3.552, 4.738, 9.605], [8.954, 2.99, 9.105], [8.813, 9.127, 9.848], [0.8, 5.092, 12.94], [0.657, 0.694, 11.391], [4.01, 6.591, 15.031], [2.542, 5.297, 10.81], [8.437, 7.194, 12.124], [6.839, 2.222, 10.856], [4.399, 2.02, 8.003], [7.486, 9.611, 5.95], [3.999, 1.766, 9.565], [3.379, 9.469, 17.708], [2.989, 0.554, 10.037], [5.871, 7.151, 11.469], [7.993, 0.663, 5.808], [10.472, 0.589, 6.193], [8.596, 8.468, 5.535], [7.588, 9.925, 10.486], [7.626, 6.129, 9.85], [9.773, 7.464, 6.091], [3.448, 8.718, 5.047], [9.188, 4.302, 8.22], [1.848, -0.294, 10.9], [3.411, 1.947, 6.706], [8.932, 6.346, 10.82], [0.634, 7.739, 5.202], [0.361, 2.259, 11.474], [2.069, 1.305, 7.364], [6.682, 7.838, 13.986], [3.339, 4.744, 13.23], [7.021, 7.89, 12.43], [2.113, 4.5, 12.207], [7.508, 3.246, 9.8], [2.666, 6.396, 5.999], [0.243, 10.16, 8.588], [10.153, 7.026, 10.055], [3.294, 3.188, 9.854], [1.807, 2.951, 11.874], [9.349, 5.873, 6.018], [6.146, 9.764, 9.691], [3.719, 5.037, 14.828], [1.206, 8.869, 10.188], [8.902, 1.745, 8.086], [5.344, 1.738, 10.446], [9.834, 4.478, 6.732], [5.056, 5.223, 9.995], [9.778, 4.387, 12.981], [10.23, 2.798, 10.098], [1.863, 9.152, 6.887], [10.144, 7.732, 7.668], [6.03, 9.548, 5.177], [9.42, 3.087, 5.927], [0.948, 4.583, 6.881], [9.185, 1.55, 6.486], [3.348, 5.159, 8.064], [6.077, 6.5, 9.953], [7.209, 9.273, 7.512], [2.166, 7.961, 5.773], [6.749, 2.854, 12.328], [10.301, 8.588, 9.212], [9.183, 4.91, 11.557], [1.078, 0.036, 7.248], [4.611, 9.432, 7.356], [5.838, 8.989, 8.31], [5.655, 7.423, 8.699], [3.338, 1.07, 14.535], [4.959, 3.981, 15.065], [1.545, 3.722, 22.405], [0.777, 0.086, 14.944], [8.123, 5.51, 16.8], [3.984, 0.213, 22.455], [9.754, 0.294, 16.39], [5.788, 0.056, 14.755], [1.58, 1.976, 20.448], [5.637, 1.902, 16.794], [1.544, 0.222, 22.402], [6.796, 7.217, 22.406], [0.77, 0.26, 18.723], [5.421, 3.717, 20.932], [0.173, 3.719, 20.93], [8.09, 5.466, 22.03], [0.286, 3.722, 18.754], [7.063, 1.826, 18.225], [3.27, 9.09, 15.285], [1.598, 5.409, 18.276], [5.629, 3.643, 18.774], [3.986, 3.715, 22.456], [5.421, 0.215, 20.933], [9.234, 0.218, 22.458], [0.088, 8.897, 16.949], [1.582, 8.967, 20.448], [8.312, 0.118, 18.031], [9.237, 3.717, 22.455], [9.947, 2.747, 12.734], [0.387, 7.166, 18.844], [9.553, 1.97, 20.64], [8.153, 7.2, 18.782], [2.849, 3.839, 18.505], [8.088, 8.965, 22.031], [9.558, 8.97, 20.642], [4.305, 1.965, 20.642], [6.987, 8.993, 18.342], [5.156, 5.54, 17.148], [6.831, 5.468, 20.446], [9.556, 5.468, 20.636], [2.667, 7.034, 17.812], [4.378, 3.51, 17.134], [5.585, 7.371, 18.708], [9.394, 3.793, 17.055], [8.087, 1.967, 22.032], [4.306, 8.964, 20.64], [6.832, 8.962, 20.449], [6.796, 3.719, 22.402], [1.546, 7.216, 22.399], [4.351, 0.228, 16.285], [1.582, 5.464, 20.443], [9.421, 7.148, 17.272], [0.178, 5.501, 16.855], [4.306, 5.465, 20.639], [0.17, 0.221, 20.932], [5.84, 0.187, 18.841], [8.345, 2.15, 16.472], [3.163, 1.703, 17.156], [1.601, 8.894, 18.32], [1.606, 2.105, 18.325], [9.238, 7.216, 22.452], [8.098, 3.678, 18.542], [0.173, 7.216, 20.927], [5.424, 7.215, 20.932], [2.837, 5.464, 22.028], [2.836, 1.967, 22.031], [3.986, 7.214, 22.456], [6.804, 5.494, 18.354], [2.838, 8.964, 22.03], [6.83, 1.966, 20.45], [6.793, 0.216, 22.402], [4.323, 7.488, 16.837], [1.575, 2.651, 14.821], [0.313, 2.138, 16.75], [7.998, 8.373, 16.535], [6.997, 4.648, 14.862], [7.728, 1.991, 14.24], [2.7, 4.455, 15.962], [2.242, 7.38, 11.751], [5.781, 4.862, 12.428], [2.325, -0.402, 14.166], [5.693, 9.054, 16.655], [7.014, 9.295, 15.113], [7.881, 0.984, 10.75], [8.52, -0.165, 14.924], [5.022, 1.899, 13.39], [9.113, 4.576, 14.409]]}, "run_times": ["melt and quench of 2 cells with the learned potential PET-MAD, 64 runs (159 atoms): 2,038 to 5,096 s each on 4 vCPUs (AMD EPYC, Intel Xeon).", "r²SCAN relaxation, 122 runs (159 atoms): 91 to 1,051 s each on 16 vCPUs (AMD EPYC, Intel Xeon).", "HSE06 single point, 4 runs (159 atoms): 439 to 852 s each on 16 vCPUs (AMD EPYC, Intel Xeon)."]}